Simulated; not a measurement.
{"formula": "ScMgAl2", "space_group": "P4/mmm", "property": "Bader charges", "method": {"name": "r²SCAN, with Bader's analysis of the density", "program": "our DFT code", "known_error": "In our tests on over 100 crystals, our DFT code's and VASP's mean charges of an element differed by 0.01 e in the median, and by about 0.3 e at most, in perchlorates, where our DFT code's match a calculation with all the electrons."}, "notes": ["A Bader charge is not an oxidation state: in a salt it's usually smaller, and in an alloy it also counts how the atoms share the space.", "Our own script averages the atoms' charges, and gives any maximum of the density on a bond between two like atoms of a non-metal or metalloid to those atoms.", "Electrons between the atoms, as in an electride, count as an atom's unless the density has a maximum there."], "values": {"mean_charges_e": {"Sc": 1.26, "Mg": 1.47, "Al": -1.36}, "mean_basin_volumes_Å3": {"Sc": 12.8, "Mg": 6.5, "Al": 27.6}}, "structure": {"cell": {"a": 4.224, "c": 4.172}, "sites": [["Sc", "1a", 0, 0, 0], ["Mg", "1c", 0.5, 0.5, 0], ["Al", "2e", 0, 0.5, 0.5]], "relaxed_in": "r²SCAN", "starting_structure": "a calculated one from the Alexandria database"}, "ground_state": {"method": "r²SCAN", "program": "our DFT code", "energy_above_hull_meV_per_atom": 38, "magnetic_order": "none"}, "run_times": {"this_property": ["Our DFT code, r²SCAN single point with Bader charges (4 atoms, 2,662 k-points): 14 s on 4 vCPUs (Intel Xeon)."]}}